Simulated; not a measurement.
{"subject": "A step of wet etching: the Si–Si bond of Si(OH)₃–SiH₃, attacked in water by water, helped by ethylenediamine, with 3 further water molecules", "context": "The cluster is a free molecule that stands for one site of silicon, with no lattice to hold it. The etchant is met in amine etchants and strippers. Clusters and etchants are crossed systematically, so this needn't be a workable etch, and one step's rate isn't a film's etch rate.", "cluster_smiles": "O[Si:1](O)(O)[SiH3:2]", "etchant_smiles": "[OH2:3].NCCN", "numbered_atoms": "1 is the centre, 2 leaves it, and 3 or an atom like it attacks. Protons on N, O, S and halogens are free to move, so the names are of the starting forms.", "total_charge": 0, "method": {"search": "A learned potential (OrbMol-v2), with a correction for the solvent that we fitted to DFT, searched at random for the complexes, intermediates and saddles, with protons passing directly or by way of the other molecules. It kept only paths on which the named etchant breaks the named bond, though a water may bind the centre too, and which leave the cluster's other bonds whole. So an attack by another of the molecules, on another bond or on a capping group may be faster. Most of that search ran on a quicker network that we taught to copy the potential, which then refined the lowest. All structures are closed shells, so no path by way of radicals, or of the solid's own electrons and holes, was searched.", "structures_and_vibrations": "B3LYP-D4 in PySCF, in a C-PCM continuum of water with SMD's radii (but at least 2 Å for metals), then converged the lowest candidates, followed each saddle downhill to both its ends by relaxations in short steps, and gave the vibrations, by differences of its forces. Its basis is def2-SVP on H to F, and def2-TZVP on heavier atoms without the main groups' f functions, with diffuse functions on N, chalcogens and halogens. Every structure, vibration and energy here is from DFT or beyond. ", "energies": "Final energies are single points by PySCF, in the def2-TZVPD basis with density fitting, in SMD's continuum of water at 25 °C, with SMD18's radii for Br and I and at least 2 Å for each metal. Elements past Kr have def2's scalar-relativistic core potentials, and there is no other relativity, no spin–orbit coupling and no counterpoise correction. The second continuum is C-PCM, with 1.2 times the van der Waals radii (1.32 Å for H, and at least 2.4 Å for metals) and no surface tensions. The values in a vacuum are on the same structures. There most ions with two or more negative charges don't bind their last electrons, which only the basis holds in. CCSD(T) is a composite estimate of its basis limit in a vacuum, with ωB97M-V's solvation energy added: Hartree–Fock in quadruple zeta, MP2's correlation extrapolated from triple and quadruple zeta (both by PySCF), and Psi4's DLPNO-CCSD(T) less its local MP2 in triple zeta, with its normal cut-offs, but for a tight one on pairs and looser ones on triples. The bases are jun-cc-pV(n+d)Z for H, B to F and Al to Cl, cc-pwCVnZ for the d block, and aug-cc-pwCVnZ less its highest diffuse shell for the heavier p block, with core potentials from Cu on. The d block's outer cores and the heavier p block's d shells are correlated, and other cores are frozen. On 14 small reactions of ours, the local approximation was 0.014 eV (0.6% of their mean size) from canonical CCSD(T) on average, and at most 0.04 eV (3%), and bound every complex a little too weakly.", "charges_and_bond_orders": "Charges, Wiberg's bond orders (both in intrinsic atomic orbitals) and frontier levels are ωB97M-V's in SMD. Atoms are numbered by their lines in that point's own structure, and angles are in degrees.", "free_energies": "A free energy adds to each method's energy the zero-point and thermal terms of a rigid rotor and harmonic oscillator, with Grimme's free-rotor entropy for soft modes, at 1 mol/L. Each state is the lowest arrangement that was found for it, with no symmetry number or entropy of conformers, so values are for one bond. Changes of conformer and of hydrogen bonds, the moves of protons away from an intermediate's centre or within the reactants' and products' complexes, and a metal's uptake of water are all taken to be fast.", "barriers_and_rates": "The barrier is the largest rise in free energy along the path, from the separate reactants, their complex, or any intermediate that is reached before that rise's top. B3LYP-D4, with estimated thermal terms, judges which minima off the path are so reached. But where such a minimum seemed deep enough to raise the barrier, and its way in lay within about 30 kJ/mol of that top, ωB97M-V at 25 °C settles it for all methods. Every method's barrier is along the path that is lowest by ωB97M-V, which needn't be its own lowest. Rates are Eyring's, with no tunnelling or recrossing. The continuum is that of pure water at 25 °C at every temperature, which is a rough stand-in for a hot or concentrated bath, and its own entropy is counted in the energy. Bringing molecules together costs a gas's entropy here, so a barrier from the separate reactants probably grows too fast with temperature, by roughly 15 kJ/mol in 100 K, and these rates give no reliable activation energy."}, "known_errors": "These calculations missed their check against measurements, in every method. On 31 measured rates of molecules in water, ωB97M-V's barriers are 13 kJ/mol (17%) off on average, which is over a hundredfold in rate. It orders 49 of 53 clearly different pairs of molecules' rates rightly, but its differences are about as far off as the measured ones are large. Against 19 etch rates of Si, Ge and their compounds, each taken as one site's barrier, it's 27 kJ/mol (30%) off, and orders only 16 of 21 clear pairs rightly, so it doesn't predict selectivities. Its 22 activation energies are 30 kJ/mol (51%) too low on average. No molecule tested an oxidation, fluoride's attack on Si, or any bond of Si or Ge but Si–O, and nothing tested HfO₂, ZrO₂, a low-k film or any III–V compound but AlN. For Si–Si and Si–H bonds, ωB97M-V's barriers are 4 kJ/mol (5%) off on average against five etch rates of silicon, in baths with no oxidant. Water's own path also runs in such a bath, so a barrier above water's doesn't mean that this etchant slows the step. In our own tests, three new searches in place of the one, with an earlier and less thorough way of following them up, moved 102 barriers by 4 kJ/mol (6%) on average, 13 of them by over 10, and by at most 26. Converging and vibrating the structures again in a triple-zeta basis on every atom moved 21 smaller cases' barriers by 1.2 kJ/mol (1.4%) on average, and by at most 4. The forces leave out the grid's response. Adding it, on a finer grid, moved 34 structures' free energies by 0.3 kJ/mol on average (0.4% of a typical barrier), and by at most 3.", "separate_reactants": {"about": "The zero of every level is the cluster alone at 1 mol/L, and the etchant together with its waters at 1 mol/L, each in the continuum.", "cluster": {"centre": "Si2", "centre's_charge": 1.56, "centre's_neighbours": [{"atoms": "Si2–Si5", "group": "SiH₃, which leaves", "length_ang": 2.341, "bond_order": 0.9, "charge": 0.3}, {"atoms": "Si2–O1", "group": "OH", "length_ang": 1.649, "bond_order": 0.74, "charge": -0.91, "hydrogen_bonds_accepted": 0, "angle_from_the_leaving_atom": 114}, {"atoms": "Si2–O3", "group": "OH", "length_ang": 1.648, "bond_order": 0.76, "charge": -0.91, "hydrogen_bonds_accepted": 0, "angle_from_the_leaving_atom": 105}, {"atoms": "Si2–O4", "group": "OH", "length_ang": 1.649, "bond_order": 0.74, "charge": -0.91, "hydrogen_bonds_accepted": 0, "angle_from_the_leaving_atom": 114}], "highest_filled_eV": -10.131, "lowest_empty_eV": 0.69}, "etchant_with_its_waters": {"molecules": "C₂H₈N₂ + 4 H₂O", "highest_filled_eV": -9.673}}, "mechanism": "associative: the centre takes a new group, and the bond breaks afterwards", "lowest_path_found": [{"point": "the reactants' complex", "molecules": "Si₂H₅O₃⁻ + C₂H₉N₂⁺ + 4 H₂O", "free_energy_at_25_C_kJ_per_mol": {"ωB97M-V": -2.1, "PBE0-D3(BJ)": -11.4, "r²SCAN-D4": -12.4, "LC-ωPBE-D3(BJ)": -5.5, "ωB97M-V in C-PCM": -0.6}, "energy_without_thermal_terms_by_ωB97M-V_kJ_per_mol": -65.2, "centre": "Si2", "centre's_charge": 1.53, "centre's_neighbours": [{"atoms": "Si2–Si5", "group": "SiH₃, which leaves", "length_ang": 2.357, "bond_order": 0.86, "charge": 0.22}, {"atoms": "Si2–O1", "group": "OH", "length_ang": 1.673, "bond_order": 0.69, "charge": -0.93, "hydrogen_bonds_accepted": 0, "angle_from_the_leaving_atom": 109}, {"atoms": "Si2–O3", "group": "O", "length_ang": 1.602, "bond_order": 0.91, "charge": -1.04, "hydrogen_bonds_accepted": 3, "angle_from_the_leaving_atom": 109}, {"atoms": "Si2–O4", "group": "OH", "length_ang": 1.648, "bond_order": 0.75, "charge": -0.97, "hydrogen_bonds_accepted": 0, "angle_from_the_leaving_atom": 109}]}, {"point": "saddle 1", "what": "Between the two ends of its descents, Si2–O11 forms, H15 moves from N7 to O3 and H30 moves from O11 to N10.", "unstable_mode_per_cm": "498i", "that_mode_mostly_changes": ["N10–H30", "O11–H30"], "free_energy_at_25_C_kJ_per_mol": {"ωB97M-V": 49.2, "PBE0-D3(BJ)": 46.2, "r²SCAN-D4": 38.0, "LC-ωPBE-D3(BJ)": 49.5, "ωB97M-V in C-PCM": 44.0}, "energy_without_thermal_terms_by_ωB97M-V_kJ_per_mol": -13.0, "centre": "Si2", "centre's_charge": 1.51, "centre's_neighbours": [{"atoms": "Si2–Si5", "group": "SiH₃, which leaves", "length_ang": 2.359, "bond_order": 0.87, "charge": 0.26}, {"atoms": "Si2–O1", "group": "OH", "length_ang": 1.761, "bond_order": 0.57, "charge": -0.9, "hydrogen_bonds_accepted": 1, "angle_from_the_leaving_atom": 94}, {"atoms": "Si2–O3", "group": "OH", "length_ang": 1.671, "bond_order": 0.71, "charge": -0.91, "hydrogen_bonds_accepted": 1, "angle_from_the_leaving_atom": 120}, {"atoms": "Si2–O4", "group": "OH", "length_ang": 1.668, "bond_order": 0.73, "charge": -0.94, "hydrogen_bonds_accepted": 0, "angle_from_the_leaving_atom": 121}, {"atoms": "Si2–O11", "group": "OH₂", "length_ang": 1.993, "bond_order": 0.36, "charge": -0.78, "hydrogen_bonds_accepted": 0, "angle_from_the_leaving_atom": 84}], "other_changing_bonds": [{"atoms": "N10–H30", "length_ang": 1.371, "bond_order": 0.36}, {"atoms": "O11–H30", "length_ang": 1.149, "bond_order": 0.49}]}, {"point": "intermediate 1", "what": "an adduct", "molecules": "Si₂H₇O₄⁻ + C₂H₉N₂⁺ + 3 H₂O", "free_energy_at_25_C_kJ_per_mol": {"ωB97M-V": 35.4, "PBE0-D3(BJ)": 34.5, "r²SCAN-D4": 29.1, "LC-ωPBE-D3(BJ)": 37.1, "ωB97M-V in C-PCM": 32.4}, "energy_without_thermal_terms_by_ωB97M-V_kJ_per_mol": -39.3, "centre": "Si2", "centre's_charge": 1.54, "centre's_neighbours": [{"atoms": "Si2–Si5", "group": "SiH₃, which leaves", "length_ang": 2.367, "bond_order": 0.84, "charge": 0.22}, {"atoms": "Si2–O1", "group": "OH", "length_ang": 1.714, "bond_order": 0.65, "charge": -0.88, "hydrogen_bonds_accepted": 1, "angle_from_the_leaving_atom": 118}, {"atoms": "Si2–O3", "group": "OH", "length_ang": 1.799, "bond_order": 0.52, "charge": -0.91, "hydrogen_bonds_accepted": 1, "angle_from_the_leaving_atom": 94}, {"atoms": "Si2–O4", "group": "OH", "length_ang": 1.687, "bond_order": 0.69, "charge": -0.9, "hydrogen_bonds_accepted": 1, "angle_from_the_leaving_atom": 119}, {"atoms": "Si2–O11", "group": "OH", "length_ang": 1.791, "bond_order": 0.54, "charge": -0.97, "hydrogen_bonds_accepted": 0, "angle_from_the_leaving_atom": 90}]}, {"point": "saddle 2", "what": "Between the two ends of its descents, Si2–Si5 breaks.", "unstable_mode_per_cm": "181i", "that_mode_mostly_changes": ["Si2–Si5"], "free_energy_at_25_C_kJ_per_mol": {"ωB97M-V": 39.5, "PBE0-D3(BJ)": 38.5, "r²SCAN-D4": 36.3, "LC-ωPBE-D3(BJ)": 51.8, "ωB97M-V in C-PCM": 35.5}, "energy_without_thermal_terms_by_ωB97M-V_kJ_per_mol": -28.4, "centre": "Si2", "centre's_charge": 1.78, "centre's_neighbours": [{"atoms": "Si2–Si5", "group": "SiH₃, which leaves", "length_ang": 2.936, "bond_order": 0.4, "charge": -0.17}, {"atoms": "Si2–O1", "group": "OH", "length_ang": 1.679, "bond_order": 0.68, "charge": -0.88, "hydrogen_bonds_accepted": 1, "angle_from_the_leaving_atom": 86}, {"atoms": "Si2–O3", "group": "OH", "length_ang": 1.647, "bond_order": 0.73, "charge": -0.91, "hydrogen_bonds_accepted": 1, "angle_from_the_leaving_atom": 79}, {"atoms": "Si2–O4", "group": "OH", "length_ang": 1.706, "bond_order": 0.61, "charge": -0.9, "hydrogen_bonds_accepted": 1, "angle_from_the_leaving_atom": 175}, {"atoms": "Si2–O11", "group": "OH", "length_ang": 1.667, "bond_order": 0.72, "charge": -0.91, "hydrogen_bonds_accepted": 0, "angle_from_the_leaving_atom": 87}]}, {"point": "intermediate 2", "what": "an intermediate with the bond broken and a new group on the centre", "molecules": "SiH₄O₄ + C₂H₉N₂⁺ + SiH₃⁻ + 3 H₂O", "free_energy_at_25_C_kJ_per_mol": {"ωB97M-V": -2.8, "PBE0-D3(BJ)": -6.0, "r²SCAN-D4": -10.0, "LC-ωPBE-D3(BJ)": 12.1, "ωB97M-V in C-PCM": -3.4}, "energy_without_thermal_terms_by_ωB97M-V_kJ_per_mol": -66.8, "centre": "Si2", "centre's_charge": 1.93, "centre's_neighbours": [{"atoms": "Si2–Si5", "group": "SiH₃, which leaves", "length_ang": 4.46, "bond_order": 0, "charge": -0.26}, {"atoms": "Si2–O1", "group": "OH", "length_ang": 1.641, "bond_order": 0.74, "charge": -0.92, "hydrogen_bonds_accepted": 0, "angle_from_the_leaving_atom": 148}, {"atoms": "Si2–O3", "group": "OH", "length_ang": 1.627, "bond_order": 0.76, "charge": -0.94, "hydrogen_bonds_accepted": 1, "angle_from_the_leaving_atom": 93}, {"atoms": "Si2–O4", "group": "OH", "length_ang": 1.632, "bond_order": 0.77, "charge": -0.93, "hydrogen_bonds_accepted": 0, "angle_from_the_leaving_atom": 40}, {"atoms": "Si2–O6", "group": "OH", "length_ang": 1.646, "bond_order": 0.72, "charge": -0.93, "hydrogen_bonds_accepted": 1, "angle_from_the_leaving_atom": 86}], "imaginary_modes_counted_as_real_per_cm": ["24i"]}, {"point": "saddle 3", "what": "Between the two ends of its descents, H15 moves from O3 to N10.", "unstable_mode_per_cm": "859i", "that_mode_mostly_changes": ["N10–H15", "O3–H15"], "free_energy_at_25_C_kJ_per_mol": {"ωB97M-V": 1.5, "PBE0-D3(BJ)": -5.5, "r²SCAN-D4": -12.0, "LC-ωPBE-D3(BJ)": 13.3, "ωB97M-V in C-PCM": 4.3}, "energy_without_thermal_terms_by_ωB97M-V_kJ_per_mol": -56.1, "centre": "Si2", "centre's_charge": 1.9, "centre's_neighbours": [{"atoms": "Si2–Si5", "group": "SiH₃, which leaves", "length_ang": 4.468, "bond_order": 0, "charge": -0.27}, {"atoms": "Si2–O1", "group": "OH", "length_ang": 1.65, "bond_order": 0.73, "charge": -0.92, "hydrogen_bonds_accepted": 0, "angle_from_the_leaving_atom": 147}, {"atoms": "Si2–O3", "group": "OH", "length_ang": 1.61, "bond_order": 0.84, "charge": -1.01, "hydrogen_bonds_accepted": 1, "angle_from_the_leaving_atom": 92}, {"atoms": "Si2–O4", "group": "OH", "length_ang": 1.642, "bond_order": 0.75, "charge": -0.93, "hydrogen_bonds_accepted": 0, "angle_from_the_leaving_atom": 41}, {"atoms": "Si2–O6", "group": "OH", "length_ang": 1.652, "bond_order": 0.7, "charge": -0.93, "hydrogen_bonds_accepted": 1, "angle_from_the_leaving_atom": 86}], "other_changing_bonds": [{"atoms": "O3–H15", "length_ang": 1.209, "bond_order": 0.42}, {"atoms": "N10–H15", "length_ang": 1.298, "bond_order": 0.43}], "other_imaginary_modes_counted_as_real_per_cm": ["38i"]}, {"point": "intermediate 3", "what": "an intermediate with the bond broken and a new group on the centre", "molecules": "SiH₃O₄⁻ + C₂H₁₀N₂²⁺ + SiH₃⁻ + 3 H₂O", "free_energy_at_25_C_kJ_per_mol": {"ωB97M-V": -0.4, "PBE0-D3(BJ)": -2.9, "r²SCAN-D4": -6.5, "LC-ωPBE-D3(BJ)": 12.1, "ωB97M-V in C-PCM": 2.1}, "energy_without_thermal_terms_by_ωB97M-V_kJ_per_mol": -64.1, "centre": "Si2", "centre's_charge": 1.88, "centre's_neighbours": [{"atoms": "Si2–Si5", "group": "SiH₃, which leaves", "length_ang": 4.256, "bond_order": 0, "charge": -0.28}, {"atoms": "Si2–O1", "group": "OH", "length_ang": 1.659, "bond_order": 0.71, "charge": -0.93, "hydrogen_bonds_accepted": 0, "angle_from_the_leaving_atom": 82}, {"atoms": "Si2–O3", "group": "O", "length_ang": 1.592, "bond_order": 0.91, "charge": -1.05, "hydrogen_bonds_accepted": 3, "angle_from_the_leaving_atom": 92}, {"atoms": "Si2–O4", "group": "OH", "length_ang": 1.659, "bond_order": 0.71, "charge": -0.93, "hydrogen_bonds_accepted": 0, "angle_from_the_leaving_atom": 145}, {"atoms": "Si2–O11", "group": "OH", "length_ang": 1.652, "bond_order": 0.71, "charge": -0.92, "hydrogen_bonds_accepted": 1, "angle_from_the_leaving_atom": 45}], "imaginary_modes_counted_as_real_per_cm": ["49i"]}, {"point": "saddle 4", "what": "Between the two ends of its descents, H31 moves from O11 to Si5.", "unstable_mode_per_cm": "1127i", "that_mode_mostly_changes": ["O11–H31", "Si5–H31"], "free_energy_at_25_C_kJ_per_mol": {"ωB97M-V": 12.2, "PBE0-D3(BJ)": 3.6, "r²SCAN-D4": -7.5, "LC-ωPBE-D3(BJ)": 17.7, "ωB97M-V in C-PCM": 17.6}, "energy_without_thermal_terms_by_ωB97M-V_kJ_per_mol": -41.4, "centre": "Si2", "centre's_charge": 1.86, "centre's_neighbours": [{"atoms": "Si2–Si5", "group": "SiH₃, which leaves", "length_ang": 4.058, "bond_order": 0, "charge": -0.01}, {"atoms": "Si2–O1", "group": "OH", "length_ang": 1.671, "bond_order": 0.69, "charge": -0.93, "hydrogen_bonds_accepted": 0, "angle_from_the_leaving_atom": 152}, {"atoms": "Si2–O3", "group": "O", "length_ang": 1.602, "bond_order": 0.87, "charge": -1.05, "hydrogen_bonds_accepted": 3, "angle_from_the_leaving_atom": 95}, {"atoms": "Si2–O4", "group": "OH", "length_ang": 1.672, "bond_order": 0.69, "charge": -0.93, "hydrogen_bonds_accepted": 0, "angle_from_the_leaving_atom": 79}, {"atoms": "Si2–O11", "group": "OH", "length_ang": 1.624, "bond_order": 0.8, "charge": -1.0, "hydrogen_bonds_accepted": 1, "angle_from_the_leaving_atom": 43}], "other_changing_bonds": [{"atoms": "Si5–H31", "length_ang": 1.842, "bond_order": 0.55}, {"atoms": "O11–H31", "length_ang": 1.243, "bond_order": 0.38}]}, {"point": "the products' complex", "molecules": "SiH₃O₄⁻ + C₂H₉N₂⁺ + SiH₄ + 3 H₂O", "free_energy_at_25_C_kJ_per_mol": {"ωB97M-V": -110.4, "PBE0-D3(BJ)": -97.3, "r²SCAN-D4": -112.7, "LC-ωPBE-D3(BJ)": -104.1, "ωB97M-V in C-PCM": -104.7}, "energy_without_thermal_terms_by_ωB97M-V_kJ_per_mol": -162.5, "centre": "Si2", "centre's_charge": 1.87, "centre's_neighbours": [{"atoms": "Si2–Si5", "group": "SiH₄, which leaves", "length_ang": 4.207, "bond_order": 0, "charge": 0.57}, {"atoms": "Si2–O1", "group": "OH", "length_ang": 1.67, "bond_order": 0.69, "charge": -0.93, "hydrogen_bonds_accepted": 0}, {"atoms": "Si2–O3", "group": "OH", "length_ang": 1.644, "bond_order": 0.74, "charge": -0.97, "hydrogen_bonds_accepted": 0}, {"atoms": "Si2–O4", "group": "OH", "length_ang": 1.647, "bond_order": 0.74, "charge": -0.94, "hydrogen_bonds_accepted": 0}, {"atoms": "Si2–O6", "group": "O", "length_ang": 1.599, "bond_order": 0.87, "charge": -1.04, "hydrogen_bonds_accepted": 3}]}], "barrier": {"at_25_C_kJ_per_mol": {"ωB97M-V": 51.3, "PBE0-D3(BJ)": 57.6, "r²SCAN-D4": 50.4, "LC-ωPBE-D3(BJ)": 57.3, "ωB97M-V in C-PCM": 44.6}, "range_over_the_methods_kJ_per_mol": 13.0, "that_range_as_percent_of_ωB97M-V's_barrier": 25, "by_ωB97M-V_it_runs": "from the reactants' complex to saddle 1", "its_parts_by_ωB97M-V_kJ_per_mol": {"energy_in_a_vacuum": 68.3, "the_continuum": -16.2, "zero_point_energy": -6.1, "thermal_enthalpy": -4.8, "minus_T_times_entropy": 10.0}, "the_same_rise_by_the_structures'_B3LYP-D4_kJ_per_mol": 66.5}, "rates": [{"celsius": 25, "barrier_by_ωB97M-V_kJ_per_mol": 51.3, "log10_of_the_rate_per_second_with_1_mol_per_L_of_etchant": {"ωB97M-V": 3.8, "PBE0-D3(BJ)": 2.7, "r²SCAN-D4": 4.0, "LC-ωPBE-D3(BJ)": 2.8, "ωB97M-V in C-PCM": 5.0}, "log10_of_the_dilute_rate_constant_from_the_separate_reactants_by_ωB97M-V_L_per_mol_s": 4.2}, {"celsius": 80, "barrier_by_ωB97M-V_kJ_per_mol": 60.6, "log10_of_the_rate_per_second_with_1_mol_per_L_of_etchant": {"ωB97M-V": 3.9, "PBE0-D3(BJ)": 4.1, "r²SCAN-D4": 5.2, "LC-ωPBE-D3(BJ)": 3.6, "ωB97M-V in C-PCM": 4.7}}], "another_path": {"mechanism": "associative: the centre takes a new group, and the bond breaks afterwards", "points": ["the reactants' complex", "saddle 1", "intermediate 1", {"point": "saddle 5", "what": "Between the two ends of its descents, Si2–Si5 breaks and H15 moves from O3 to N10.", "unstable_mode_per_cm": "146i", "that_mode_mostly_changes": ["Si2–Si5"], "free_energy_at_25_C_kJ_per_mol": {"ωB97M-V": 42.6, "PBE0-D3(BJ)": 43.7, "r²SCAN-D4": 41.6, "LC-ωPBE-D3(BJ)": 54.2, "ωB97M-V in C-PCM": 41.0}, "energy_without_thermal_terms_by_ωB97M-V_kJ_per_mol": -19.9, "centre": "Si2", "centre's_charge": 1.74, "centre's_neighbours": [{"atoms": "Si2–Si5", "group": "SiH₃, which leaves", "length_ang": 2.889, "bond_order": 0.45, "charge": -0.13}, {"atoms": "Si2–O1", "group": "OH", "length_ang": 1.688, "bond_order": 0.67, "charge": -0.89, "hydrogen_bonds_accepted": 1, "angle_from_the_leaving_atom": 85}, {"atoms": "Si2–O3", "group": "OH", "length_ang": 1.692, "bond_order": 0.62, "charge": -0.9, "hydrogen_bonds_accepted": 2, "angle_from_the_leaving_atom": 179}, {"atoms": "Si2–O4", "group": "OH", "length_ang": 1.674, "bond_order": 0.71, "charge": -0.91, "hydrogen_bonds_accepted": 0, "angle_from_the_leaving_atom": 85}, {"atoms": "Si2–O11", "group": "OH", "length_ang": 1.671, "bond_order": 0.72, "charge": -0.91, "hydrogen_bonds_accepted": 0, "angle_from_the_leaving_atom": 86}]}, "intermediate 3", "saddle 4", "the products' complex"], "barrier_at_25_C_kJ_per_mol": {"ωB97M-V": 51.3, "PBE0-D3(BJ)": 57.6, "r²SCAN-D4": 54.0, "LC-ωPBE-D3(BJ)": 59.6, "ωB97M-V in C-PCM": 44.6}}, "net_reaction": {"about": "That bond's reaction with the neutral reagent, between separate molecules in the continuum with no explicit water, each at 1 mol/L but for water, which is pure. Against eight measured equilibria, ωB97M-V's net reactions are 28 kJ/mol (109%) too favourable for the four in which HF replaces a borate's OH, and 6 (47%) off on average for the rest.", "smiles": "O + O[Si](O)(O)[SiH3] >> O[Si](O)(O)O + [SiH4]", "free_energy_at_25_C_kJ_per_mol": {"ωB97M-V": -129.6, "PBE0-D3(BJ)": -109.9, "r²SCAN-D4": -124.5, "LC-ωPBE-D3(BJ)": -115.9, "CCSD(T)": -125.7, "ωB97M-V in C-PCM": -133.7}, "energy_without_thermal_terms_by_ωB97M-V_kJ_per_mol": -115.5}, "other_saddles_or_held_points": {"about": "These are the structures' own B3LYP-D4 energies, with no thermal terms, above the reactants' complex. None is on the paths above.", "list": [{"between": ["the reactants' complex", "an adduct"], "is_a_saddle": true, "energy_kJ_per_mol": 76.8, "changing_bonds_ang": ["Si–O 2.04", "N–H 1.28", "O–H 1.22"]}, {"between": ["intermediate 3", "an adduct"], "is_a_saddle": true, "energy_kJ_per_mol": 80.4, "changing_bonds_ang": ["Si–Si 2.72"]}]}, "starts_in_the_search": 9073, "series": ["Si–SiH₃, with OH or SiH₃ on the centre, in which what changes is the number of SiH₃ groups on the centre", "Si–SiH₃, with H or OH on the centre, in which what changes is the number of OH groups on the centre", "Si–SiH₃, with OH or F on the centre, in which what changes is the number of F groups on the centre", "M(OH)₃–M′H₃, in which what changes is the elements M and M′", "Si(OH)₃ bound to a larger piece of Si or SiGe, in which what changes is the group that leaves", "Si(OH)₃ bound to a substituted Si, in which what changes is the group that leaves", "Si(OH)₃ bound to a dopant, in which what changes is the group that leaves", "Si(OH)₃–SiH₃ with each etchant"], "structures_ang": {"the separate cluster": ["O -1.732 -1.015 0.006", "Si -0.203 -0.495 -0.323", "O 0.936 -1.598 0.124", "O -0.298 -0.325 -1.960", "Si 0.374 1.481 0.791", "H -1.951 -1.254 0.920", "H 0.886 -2.505 -0.220", "H 0.492 -0.037 -2.441", "H 0.319 1.281 2.263", "H -0.574 2.564 0.421", "H 1.750 1.904 0.418"], "the reactants' complex": ["O 3.637 -0.715 0.930", "Si 2.133 -0.759 0.199", "O 1.262 0.569 0.415", "O 1.445 -2.096 0.872", "Si 2.428 -1.120 -2.112", "O 0.133 1.326 2.667", "N -1.344 0.351 -0.440", "C -1.825 -1.053 -0.536", "C -2.191 -1.644 0.819", "N -1.066 -1.657 1.766", "O 1.352 2.532 -1.348", "O -0.710 1.685 -2.921", "O -2.386 1.916 1.769", "H 4.243 -0.021 0.630", "H 1.376 1.793 -0.666", "H 0.482 -1.983 1.183", "H 3.238 -0.043 -2.752", "H 3.108 -2.410 -2.424", "H 1.113 -1.143 -2.816", "H 0.631 2.069 3.039", "H 0.631 1.053 1.835", "H -0.356 0.408 -0.061", "H -1.937 0.928 0.187", "H -2.711 -1.064 -1.185", "H -1.034 -1.639 -1.025", "H -2.508 -2.682 0.640", "H -3.065 -1.105 1.227", "H -1.271 -2.301 2.532", "H -0.951 -0.739 2.202", "H 2.235 2.542 -1.746", "H 0.099 2.014 -2.449", "H -0.381 1.024 -3.548", "H -1.301 0.800 -1.376", "H -3.013 1.424 2.319", "H -1.497 1.738 2.171"], "saddle 1": ["O -0.756 -2.678 0.113", "Si -0.286 -1.167 -0.660", "O -0.266 -0.277 0.754", "O 1.174 -1.766 -1.200", "Si -2.178 -1.119 -2.068", "O 2.305 -4.151 -0.237", "N 0.725 2.229 1.016", "C -0.131 3.404 0.799", "C -0.404 3.663 -0.675", "N -1.119 2.546 -1.324", "O 0.240 0.456 -1.689", "O 0.840 -3.728 2.029", "O 1.227 -1.093 2.900", "H -1.651 -2.664 0.483", "H 0.070 0.679 0.735", "H 1.461 -2.645 -0.866", "H -3.342 -1.862 -1.500", "H -1.861 -1.779 -3.369", "H -2.673 0.247 -2.405", "H 1.925 -4.062 0.673", "H 3.252 -3.973 -0.136", "H 1.614 2.347 0.523", "H 0.964 2.159 2.007", "H 0.311 4.325 1.220", "H -1.087 3.236 1.324", "H -0.984 4.596 -0.762", "H 0.546 3.813 -1.214", "H -1.432 2.826 -2.257", "H -1.968 2.313 -0.799", "H -0.362 1.416 -1.501", "H 1.183 0.673 -1.605", "H 1.098 -2.897 2.487", "H 0.188 -3.395 1.357", "H 0.650 -0.803 2.147", "H 0.728 -0.868 3.699"], "intermediate 1": ["O 0.583 -2.394 0.776", "Si 1.084 -0.875 1.391", "O -0.642 -0.372 1.454", "O 1.413 0.452 0.402", "Si 1.409 -0.680 3.727", "O -1.077 -2.895 -1.308", "N -1.969 0.345 -0.817", "C -2.346 1.782 -0.886", "C -1.143 2.693 -1.068", "N -0.220 2.631 0.072", "O 2.772 -1.447 1.212", "O -0.392 -0.760 -2.920", "O 2.156 0.010 -2.138", "H -2.808 -0.245 -0.824", "H -1.201 -0.988 1.948", "H 0.719 1.174 0.319", "H 0.265 -0.155 4.536", "H 1.764 -1.993 4.349", "H 2.563 0.220 4.040", "H -0.881 -3.808 -1.564", "H -0.496 -2.717 -0.523", "H -1.434 0.096 0.067", "H 1.341 -2.976 0.619", "H -3.034 1.911 -1.732", "H -2.889 2.028 0.039", "H -1.536 3.711 -1.240", "H -0.594 2.401 -1.978", "H 0.533 3.309 -0.063", "H -0.701 2.913 0.930", "H 3.416 -0.731 1.292", "H -1.388 0.053 -1.637", "H 0.539 -0.526 -2.689", "H -0.561 -1.616 -2.459", "H 2.805 -0.709 -2.153", "H 1.951 0.155 -1.174"], "saddle 2": ["O 0.757 -2.362 0.702", "Si 0.453 -1.000 1.636", "O 0.800 0.489 1.023", "O -1.223 -0.937 1.327", "Si 3.361 -0.903 2.033", "O -0.033 -2.872 -1.875", "N -2.097 0.129 -1.098", "C -2.651 1.509 -1.032", "C -1.603 2.554 -0.690", "N -1.043 2.373 0.657", "O 0.333 -1.230 3.283", "O 0.108 -0.260 -2.800", "O 2.124 0.892 -1.300", "H -2.809 -0.525 -1.442", "H 0.022 1.150 0.883", "H -1.738 -1.709 1.599", "H 4.357 -1.886 2.630", "H 4.082 -0.595 0.732", "H 3.745 0.336 2.822", "H 0.191 -2.708 -0.927", "H -0.963 -3.147 -1.868", "H -1.785 -0.234 -0.164", "H 1.678 -2.658 0.770", "H -3.085 1.738 -2.015", "H -3.463 1.507 -0.289", "H -2.088 3.538 -0.807", "H -0.778 2.509 -1.419", "H -0.456 3.176 0.891", "H -1.794 2.364 1.354", "H 1.193 -1.358 3.710", "H -1.279 0.065 -1.756", "H 0.120 -1.216 -2.559", "H 0.876 0.132 -2.319", "H 2.970 0.419 -1.279", "H 1.717 0.722 -0.412"], "intermediate 2": ["O 2.096 -3.294 0.129", "Si 1.619 -1.727 0.213", "O 1.361 -1.229 -1.315", "O 2.801 -0.859 0.929", "Si 2.444 2.420 1.634", "O 0.210 -1.605 1.055", "N -1.500 0.265 -0.381", "C -2.507 -0.198 -1.372", "C -1.877 -0.709 -2.658", "N -0.962 -1.841 -2.435", "O 0.151 0.309 2.935", "O -2.229 1.474 2.093", "O 0.804 1.513 -1.597", "H 2.242 -3.773 0.958", "H 0.454 -1.487 -1.750", "H 2.592 0.070 1.232", "H 3.924 2.758 1.733", "H 1.908 3.565 2.479", "H 2.193 3.061 0.269", "H 0.185 -0.991 1.837", "H -0.780 0.883 -0.815", "H -1.928 0.783 0.416", "H -0.984 -0.524 0.052", "H -3.111 -0.979 -0.887", "H -3.164 0.651 -1.604", "H -2.706 -0.978 -3.335", "H -1.310 0.101 -3.143", "H -1.448 -2.601 -1.951", "H -0.673 -2.226 -3.338", "H 0.355 0.124 3.866", "H 0.918 0.855 2.598", "H -1.396 1.136 2.498", "H -2.159 2.439 2.142", "H 1.175 0.603 -1.561", "H 1.304 2.010 -0.923"], "saddle 3": ["O 2.014 -3.283 0.280", "Si 1.575 -1.693 0.231", "O 1.282 -1.191 -1.270", "O 2.766 -0.838 0.970", "Si 2.391 2.468 1.637", "O 0.186 -1.599 1.122", "N -1.507 0.247 -0.315", "C -2.472 -0.268 -1.321", "C -1.806 -0.724 -2.609", "N -0.854 -1.839 -2.411", "O 0.153 0.334 3.002", "O -2.257 1.443 2.158", "O 0.769 1.479 -1.571", "H 2.568 -3.615 -0.442", "H 0.248 -1.516 -1.807", "H 2.563 0.098 1.242", "H 3.865 2.829 1.742", "H 1.833 3.635 2.440", "H 2.149 3.069 0.252", "H 0.184 -0.997 1.910", "H -0.804 0.887 -0.744", "H -1.970 0.756 0.468", "H -0.969 -0.517 0.141", "H -3.036 -1.088 -0.853", "H -3.175 0.541 -1.558", "H -2.605 -1.025 -3.303", "H -1.257 0.109 -3.071", "H -1.306 -2.618 -1.918", "H -0.568 -2.210 -3.321", "H 0.370 0.179 3.935", "H 0.904 0.888 2.643", "H -1.414 1.123 2.557", "H -2.202 2.409 2.199", "H 1.100 0.548 -1.500", "H 1.285 1.982 -0.915"], "intermediate 3": ["O -0.427 0.831 -3.280", "Si 0.062 -0.430 -2.319", "O 0.880 0.175 -1.095", "O 0.915 -1.528 -3.222", "Si -3.645 0.357 -0.382", "O -0.608 -3.252 0.032", "N -0.359 1.002 1.170", "C -0.315 -0.158 2.098", "C 1.070 -0.779 2.184", "N 1.444 -1.497 0.936", "O -1.240 -1.343 -1.870", "O 1.603 3.018 1.637", "O 2.345 2.347 -0.903", "H -0.919 0.609 -4.084", "H 0.010 0.739 0.210", "H 1.797 -1.257 -3.517", "H -4.568 1.305 -1.143", "H -3.157 1.396 0.639", "H -4.716 -0.258 0.516", "H -0.877 -2.634 -0.691", "H -0.361 -4.074 -0.418", "H -1.328 1.335 1.055", "H 0.236 1.793 1.501", "H -0.611 0.189 3.096", "H -1.055 -0.894 1.755", "H 1.835 -0.015 2.380", "H 1.083 -1.502 3.011", "H 1.389 -0.855 0.086", "H 0.782 -2.279 0.728", "H 2.391 -1.885 1.004", "H -2.005 -0.838 -1.429", "H 1.938 2.850 0.718", "H 1.321 3.945 1.639", "H 3.273 2.089 -1.003", "H 1.816 1.502 -1.037"], "saddle 4": ["O 1.150 -1.121 -3.328", "Si 0.055 -0.347 -2.332", "O 0.889 0.211 -1.082", "O -0.655 0.893 -3.201", "Si -3.552 -0.065 -0.494", "O -0.636 -3.228 -0.104", "N -0.300 1.095 1.152", "C -0.343 -0.069 2.074", "C 1.000 -0.772 2.178", "N 1.356 -1.493 0.927", "O -1.160 -1.356 -1.954", "O 1.834 2.912 1.657", "O 2.570 2.199 -0.873", "H 0.787 -1.529 -4.127", "H 0.052 0.807 0.184", "H -0.077 1.636 -3.429", "H -4.642 0.587 -1.318", "H -3.184 1.082 0.429", "H -4.376 -0.917 0.447", "H -1.430 -3.280 0.448", "H -0.860 -2.558 -0.813", "H -1.234 1.510 1.047", "H 0.358 1.833 1.487", "H -0.633 0.290 3.070", "H -1.120 -0.759 1.716", "H 1.803 -0.055 2.400", "H 0.955 -1.504 2.995", "H 1.334 -0.840 0.078", "H 0.665 -2.246 0.705", "H 2.286 -1.919 1.000", "H -2.134 -0.836 -1.382", "H 2.174 2.723 0.744", "H 1.650 3.863 1.668", "H 3.466 1.841 -0.954", "H 1.952 1.413 -1.014"], "the products' complex": ["O 0.902 -2.786 1.155", "Si 1.107 -1.228 0.591", "O 1.604 -1.262 -0.976", "O 2.373 -0.537 1.386", "Si 2.068 2.868 0.589", "O -0.299 -0.488 0.769", "N -1.100 0.983 -1.268", "C -1.975 0.285 -2.253", "C -1.203 -0.574 -3.241", "N -0.514 -1.709 -2.611", "O 1.729 0.362 3.900", "O -0.811 0.807 2.998", "O -2.540 -1.941 0.676", "H 1.685 -3.355 1.141", "H 0.836 -1.415 -1.620", "H 3.391 2.513 1.156", "H 2.074 4.306 0.216", "H 1.005 2.636 1.594", "H 1.799 2.059 -0.624", "H -0.639 0.333 2.125", "H -0.285 1.408 -1.727", "H -1.613 1.748 -0.817", "H -0.746 0.345 -0.462", "H -2.695 -0.316 -1.679", "H -2.531 1.051 -2.809", "H -1.932 -0.902 -4.004", "H -0.453 0.047 -3.758", "H -1.188 -2.294 -2.109", "H -0.115 -2.305 -3.339", "H 2.166 1.206 4.087", "H 2.205 -0.225 2.309", "H 0.794 0.601 3.668", "H -0.892 1.743 2.762", "H -1.685 -1.428 0.737", "H -2.525 -2.538 1.438"], "saddle 5": ["O -0.699 -1.187 1.405", "Si 0.928 -0.751 1.501", "O 0.945 0.105 0.041", "O 1.316 0.561 2.465", "Si 0.935 -2.269 3.959", "O 1.044 0.145 -3.993", "N -0.894 -0.441 -2.018", "C -1.948 0.608 -1.901", "C -1.368 2.003 -1.710", "N -0.720 2.168 -0.401", "O 2.097 -1.828 0.985", "O -2.644 0.825 1.693", "O 2.789 0.174 -1.897", "H -0.258 -0.450 -1.189", "H 0.390 0.950 -0.027", "H 1.349 0.358 3.411", "H -0.345 -2.977 4.355", "H 1.926 -3.408 4.089", "H 1.228 -1.508 5.237", "H 1.755 0.171 -3.302", "H 1.296 -0.575 -4.590", "H -0.277 -0.277 -2.850", "H -0.980 -1.783 2.114", "H -2.544 0.577 -2.823", "H -2.599 0.333 -1.059", "H -2.199 2.716 -1.858", "H -0.627 2.206 -2.499", "H -0.297 3.095 -0.336", "H -1.416 2.103 0.348", "H 2.315 -2.508 1.637", "H -1.311 -1.373 -2.111", "H -2.694 0.964 2.650", "H -1.956 0.132 1.580", "H 2.156 0.154 -1.128", "H 3.305 0.986 -1.781"]}, "run_times": ["search by a learned potential (OrbMol-v2) plus a model of solvation (35 atoms): 914 s on 32 vCPUs (AMD EPYC).", "convergence of saddles, with the descents to their ends, by B3LYP-D4 in C-PCM water, in PySCF, 9 runs (35 atoms): 737 to 1,745 s each on 16 vCPUs (AMD EPYC, Intel Xeon).", "relaxation of the lowest candidates by B3LYP-D4 in C-PCM water, in PySCF, 5 runs (35 atoms): 502 to 844 s each on 16 vCPUs (AMD EPYC, Intel Xeon).", "vibrations by B3LYP-D4 in C-PCM water, in PySCF, 10 runs (35 atoms): 884 to 1,430 s each on 32 vCPUs (AMD EPYC, Intel Xeon).", "search by a learned potential (OrbMol-v2) plus a model of solvation, 2 runs (11 to 24 atoms): 36 to 1,442 s each on 16 vCPUs (AMD EPYC).", "relaxation of the lowest candidates by B3LYP-D4 in C-PCM water, in PySCF, 4 runs (3 to 11 atoms): 15 to 99 s each on 4 vCPUs (AMD EPYC).", "vibrations by B3LYP-D4 in C-PCM water, in PySCF, 4 runs (3 to 11 atoms): 7 to 167 s each on 4 vCPUs (AMD EPYC).", "relaxation of the lowest candidates by B3LYP-D4 in C-PCM water, in PySCF (24 atoms): 288 s on 8 vCPUs (Intel Xeon).", "vibrations by B3LYP-D4 in C-PCM water, in PySCF (24 atoms): 399 s on 16 vCPUs (AMD EPYC).", "search by a learned potential (OrbMol-v2) plus a model of solvation, 3 runs (3 to 9 atoms): 10 to 208 s each on 4 vCPUs (AMD EPYC).", "def2-TZVPD single points in PySCF, in four functionals in SMD water, and in ωB97M-V also in C-PCM and a vacuum, 10 runs (35 atoms): 817 to 1,106 s each on 8 vCPUs (AMD EPYC, Intel Xeon).", "def2-TZVPD single points in PySCF, in four functionals in SMD water, and in ωB97M-V also in C-PCM and a vacuum, 5 runs (3 to 24 atoms): 18 to 461 s each on 4 vCPUs (AMD EPYC, Intel Xeon)."]}